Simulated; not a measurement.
{"formula": "CePtSi2", "space_group": "Cmcm", "property": "Bader charges", "method": {"name": "r²SCAN, with Bader's analysis of the density", "program": "our DFT code", "known_error": "In our tests on over 100 crystals, our DFT code's and VASP's mean charges of an element differed by 0.01 e in the median, and by about 0.3 e at most, in perchlorates, where our DFT code's match a calculation with all the electrons."}, "notes": ["Sites are numbered by element in the order of the structure's list, and are given only where an element's atoms differ by 0.05 e or more.", "A Bader charge is not an oxidation state: in a salt it's usually smaller, and in an alloy it also counts how the atoms share the space.", "Our own script averages the atoms' charges, and gives any maximum of the density on a bond between two like atoms of a non-metal or metalloid to those atoms.", "Electrons between the atoms, as in an electride, count as an atom's unless the density has a maximum there.", "The values leave out spin–orbit coupling.", "The remaining notes are on the crystal's structure and ground state.", "r²SCAN leaves the 4f electron of trivalent Ce at the Fermi level, which can make an insulator a metal. A partly filled 4f shell has several states in r²SCAN, and a calculation can end in one that is up to 0.1 eV per atom above the lowest.", "r²SCAN can give a metal moments that are too large, or that the real one lacks, and can choose the wrong order."], "structure": {"cell": {"a": 4.294, "b": 16.749, "c": 4.235}, "sites": [["Ce", "4c", 0, 0.1043, 0.25], ["Pt", "4c", 0, 0.3201, 0.25], ["Si", "4c", 0, 0.4643, 0.25], ["Si", "4c", 0, 0.7509, 0.25]], "relaxed_in": "r²SCAN", "starting_structure": "a measured one from the Crystallography Open Database"}, "values": {"mean_charges_e": {"Ce": 1.54, "Pt": -2.05, "Si": 0.25}, "charges_of_unlike_sites_e": {"Si1": -0.47, "Si2": 0.97}, "mean_basin_volumes_Å3": {"Ce": 20.3, "Pt": 24.2, "Si": 15.8}}, "ground_state": {"method": "r²SCAN", "program": "our DFT code", "energy_above_hull_meV_per_atom": 0, "magnetic_order": "antiferromagnetic"}, "run_times": {"this_property": ["Our DFT code, r²SCAN single point with Bader charges, with its SCF unconverged (16 atoms, 280 k-points, spin-polarised): 6.7 min on 16 vCPUs (AMD EPYC).", "Our DFT code, r²SCAN single point with Bader charges (16 atoms, 280 k-points, spin-polarised): 15 min on 32 vCPUs (AMD EPYC).", "Together these used 9.9 vCPU-hours."]}}